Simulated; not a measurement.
{"step": "Ti(CH3)2Cp2* + H* → Ti(CH3)2(Cp)* + CpH*", "abbreviations": {"CpH": "cyclopentadiene, C5H6", "Cp": "cyclopentadienyl, C5H5"}, "face": "TiSi(210)", "about": "Part of a network of reactions for the thermal atomic layer deposition of TiSi on itself. The slab was cut from the crystal at rev-vdW-DF2's lattice (a = 6.520, b = 3.632, c = 4.994 Å), and is 8.2 Å thick, with its lowest 56% of atoms held and Si outermost. In rev-vdW-DF2 it had the lowest surface energy of 38 endings of 9 low-index faces that aren't polar, each in its smallest cell, at chemical potentials midway between those of the film's equilibria with its two neighbouring solids. In rev-vdW-DF2's tests of this slab with Cl, CO and an adatom, a finer k-mesh than the energies' moved an energy of adsorption by up to 0.005 eV (0.3%), a wider cell (where the site was the same) by 0.006 eV (0.4%), and more held layers by 0.03 eV (1.6%), where the percentages are of those energies' mean size.", "method": "Plane-wave PAW DFT in our DFT code. rev-vdW-DF2 made the structures and vibrations, from starts that learned potentials proposed, and r²SCAN+rVV10, optB88-vdW and RPBE are single points on those structures. optB88-vdW is close kin to rev-vdW-DF2, so their agreement shows little, and RPBE has no dispersion, so it binds large fragments too weakly. A star marks what is adsorbed. Each fragment is alone in its cell on a clean face, where a film that grows is crowded and rough. Energies are electronic, with no zero-point energy unless they say so. The slab is Ti64Si64, with its lowest 72 atoms held, in a cell of 1.95 nm² by 27.5 Å, with a dipole correction. Its k-mesh is 2×2 shifted for structures and 2×2 shifted for energies, which are extrapolated from a Gaussian smearing of 0.2 eV. Each energy had a search for lower electronic states. rev-vdW-DF2's also tested for a magnet, and the other methods have spin only where it found one. Wavenumbers are with the slab held still, so by the reduced mass the stretch of a bond to one of its atoms is too low, by up to about half where that atom is much the lighter. Reactants and products are each at their lowest found, and apart, from runs that aren't among those timed here. For a metal complex that any cycle doses, a whole silane, H2, O2, O3 and N2O, that is only among the forms in which it lands from the gas. Atoms count as bonded within 1.22 times the sum of their covalent radii plus 0.1 Å, and hollows of different stacking aren't told apart.", "search": "The learned potential PET-MAD began 64 scans, and refined the lowest. Another learned potential climbed from 32 copies of the lowest tops. DFT tried 1 of the lowest paths, and a lower one may exist. Moves between sites and conformers are taken to be faster than the step. One calculator jumped between all these structures, which is the likely cause of any warning on its trajectory's energy.", "known_errors": ["Against 15 barriers of small molecules on Ru, Rh, Ir and NiAl, derived from measurements (three are those of functionals that match molecular beams, one of them RPBE), the mean absolute error was 0.41 eV (46% of the mean size) in rev-vdW-DF2, 0.50 (55%) in r²SCAN+rVV10, 0.35 (39%) in optB88-vdW and 0.16 (18%) in RPBE. On average rev-vdW-DF2 put the 7 from the gas 0.56 eV (77%) too low, the 5 splittings on the surface 0.29 eV (31%) too low and the 3 recombinations 0.28 eV (22%) too high. In rev-vdW-DF2, 29 differences between them of over 0.2 eV (0.87 on average) were 58% off, and 86% had the right sign. So rev-vdW-DF2 missed our pass mark (0.2 eV and 25%, with differences under 50% off and 85% right in sign). RPBE met it. Trends between faces are barely tested. No measured case had a halogen, a precursor or a large ligand, or was on Mo or a silicide.", "In all 26 whole reactions that were checked against tabulated enthalpies (of metal halides, carbonyls and RuO₄), all four methods put the way from the gaseous precursor to the film too far uphill, by a mean 1.6 to 1.9 eV a molecule (47% to 57% of the mean size). Their spread doesn't show this error, and how it's shared among the steps is unknown.", "A random 162 steps were searched again on PET-MAD alone, about three times as hard and from another seed. In rev-vdW-DF2 its top was over 0.1 eV lower (about 14% of a typical barrier) in 24, and that much higher in 11. Only 10 of the lower ones were converged saddles that lead to the products, and those were at most 0.5 eV lower.", "As a test of the program alone, VASP made r²SCAN+rVV10 single points on the same structures for 1099 steps of smaller fragments without spin. Its barriers differed from our DFT code's by a mean 0.004 eV (0.6% of their mean size), and by at most 0.03."], "outcome": "On the lowest proposed path DFT couldn't converge this step's saddle, so the barrier is only an estimate, which may be too high or too low. The top is no stationary point: DFT relaxed it with its reacting coordinates held where PET-MAD's path was highest, and with springs on any other bond within the adsorbate that was about to part. Its distances from the slab were held too, as a first relaxation slid away from that point or was otherwise unsound. ", "reaction_energy_eV": {"rev-vdW-DF2": -0.56, "r²SCAN+rVV10": -0.43, "optB88-vdW": -0.35, "RPBE": 0.32, "range": "0.88 eV, 212% of their mean size (0.21 eV without RPBE)", "signs": "differ, but only by RPBE's"}, "in_rev-vdW-DF2": {"apart": {"Ti(CH3)2Cp2*": "C to 1 Ti", "H*": "H to 1 Si and 2 Ti", "Ti(CH3)2(Cp)*": "Ti to 2 Si and 3 Ti; C to 1 Ti (×2); H to 1 Ti (×2)", "CpH*": "C to 1 Ti (×2); C to 2 Ti; C to 1 Si and 1 Ti"}, "at_the_top": {"bonds_to_the_slab_Å": {"C2–Ti(s)": [2.38], "H3–Ti(s)": [2.14], "H30–Ti(s)": [1.75]}, "own_bonds_Å": {"Ti1–C2": 2.24, "Ti1–C6": 2.16, "Ti1–C10": 2.4, "Ti1–C12": 2.42, "C10–C12": 1.42, "Ti1–C14": 2.38, "C12–C14": 1.42, "Ti1–C16": 2.32, "C14–C16": 1.42, "Ti1–C18": 2.35, "C10–C18": 1.42, "C16–C18": 1.42, "Ti1–C20": 2.46, "Ti1–C22": 2.31, "C20–C22": 1.41, "Ti1–C24": 2.37, "C22–C24": 1.42, "Ti1–C26": 2.55, "Ti1–C28": 2.6, "C20–C28": 1.41, "C26–C28": 1.42}, "bader_charge_e": -0.51, "bader_charges_e": {"Ti1": 1.71, "C2": -0.52, "C6": -0.38, "C10": -0.11, "C12": -0.12, "C14": -0.14, "C16": -0.16, "C18": -0.12, "C20": -0.1, "C22": -0.16, "C24": -0.16, "C26": -0.1, "C28": -0.11}, "work_function_eV": {"clean": 4.58, "with_it": 3.93}, "d_band_centre_of_the_bonded_atoms_when_clean_eV": 0.99, "largest_move_of_a_slab_atom_Å": 0.24, "wavenumbers_cm-1": "4i 24 32 36 58 62 75 101 153 168 186 204 224 231 241 260 266 285 297 313 319 352 430 446 472 506 572 592 599 603 655 672 769 782 793 800 806 809 813 828 831 835 837 858 887 893 902 909 994 1010 1014 1025 1052 1053 1059 1062 1125 1129 1152 1240 1253 1323 1354 1362 1368 1380 1386 1387 1393 1430 1434 1436 1457 1519 2833 2903 2967 2977 2998 3049 3088 3120 3130 3140 3144 3148 3152 3155 3157 3164"}}, "notes": ["Ti(CH3)2Cp2* is taken as it lands from the gas, with no full bond from its Ti to the slab. A form with one may be much lower, and may be the one in which it lands on another face.", "Whatever has over nine atoms other than H is in a wider cell than the rest. Each energy is taken against its own cell's clean slab."], "run_times": ["a search for a fragment's poses with the learned potential PET-MAD (157 atoms): 1,797 s on 16 vCPUs (AMD EPYC).", "a search for a step's saddles with the learned potential PET-MAD (158 atoms): 7,687 s on 16 vCPUs (AMD EPYC).", "rev-vdW-DF2 search for a saddle and its ends in our DFT code, with the learned potential PET-MAD choosing the steps (158 atoms): 18,078 s on 16 vCPUs (AMD EPYC).", "rev-vdW-DF2 relaxation of a slab in our DFT code (128 atoms): 98 s on 16 vCPUs (AMD EPYC).", "rev-vdW-DF2 single point on a slab in our DFT code, with a search for lower electronic states, 3 runs (128 to 158 atoms): 168 to 468 s each on 16 vCPUs (AMD EPYC, Intel Xeon).", "r²SCAN+rVV10 single point on a slab in our DFT code, with a search for lower electronic states, 2 runs (128 to 158 atoms): 363 to 385 s each on 16 vCPUs (Intel Xeon).", "optB88-vdW single point on a slab in our DFT code, with a search for lower electronic states, 2 runs (128 to 158 atoms): 98 to 154 s each on 16 vCPUs (Intel Xeon).", "RPBE single point on a slab in our DFT code, with a search for lower electronic states, 2 runs (128 to 158 atoms): 49 to 80 s each on 16 vCPUs (AMD EPYC, Intel Xeon).", "searches for saddles and their ends with a learned potential, and not DFT (158 atoms): 39 s on one shared H100.", "rev-vdW-DF2 relaxation of a held top in our DFT code, with the learned potential PET-MAD choosing the steps (158 atoms): 217 s on 16 vCPUs (AMD EPYC).", "rev-vdW-DF2 force constants of an adsorbate by finite differences in our DFT code, 5 runs (158 atoms): 1,288 to 3,200 s each on 16 vCPUs (AMD EPYC, Intel Xeon)."]}